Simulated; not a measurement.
{"formula": "AgI", "space_group": "P6_3mc", "property": "the elastic constants, and the bulk, shear and Young's moduli, in a hybrid", "method": {"name": "small strains in a hybrid, starting from the crystal as relaxed in HSEsol", "program": "dft", "run_in": "HSEsol", "as_run": ["The DFT code strained the relaxed crystal in HSEsol. Its stresses are corrected for a coarse k-mesh by runs of r²SCAN."], "in_general": "The crystal is strained slightly along each independent direction, in the hybrid that relaxed it and its own magnetic order. Each cell's atoms are relaxed on a coarse k-mesh, and r²SCAN's change of stress on a fine one corrects for that, except in a magnetic or correlated insulator, or where a strain nearly closes r²SCAN's gap. The moduli are Hill's means at 0 K. The DFT code relaxes the crystal and each strained cell's atoms, and gives the stresses. Our own scripts combine them and fit the constants."}, "notes": ["The DFT code strained the relaxed crystal in HSEsol. Its stresses are corrected for a coarse k-mesh by runs of r²SCAN."], "values": {"bulk_modulus_in_GPa": 31, "shear_modulus_in_GPa": 6, "Young's_modulus_in_GPa": 18}, "structure": {"cell": {"a": 4.593, "c": 7.489}, "sites": [["Ag", "2b", "1/3", "2/3", 0], ["I", "2b", "1/3", "2/3", 0.3752]], "relaxed_in": "HSEsol", "starting_structure": "a measured one from the Crystallography Open Database"}, "notes_on_the_results": {"notes": ["Elastic constants in GPa (atoms relaxed under strains of about 1%, x along a and y in the plane of a and b): C₁₁ = 40.1, C₁₂ = 27.8, C₁₃ = 25.6, C₃₃ = 44.8, C₄₄ = 5.2.", "A polycrystal, by Hill's mean: bulk modulus 31.4 GPa, shear modulus 6.3 GPa, Young's modulus 17.6 GPa, Poisson's ratio 0.41.", "Held at the hybrid's lattice and not its own, and with its atoms relaxed, r²SCAN gives a bulk modulus of 35.5 GPa and a shear modulus of 3.7 GPa."]}, "run_times": {"this_calculation": ["r²SCAN relaxation in a fixed cell for the elastic constants, 5 runs (4 atoms, 196 k-points): from 21 s (2 steps) to 67 s (3 steps) on 4 vCPUs (Intel Xeon), summing to 3.4 min.", "HSEsol relaxation in a fixed cell for the elastic constants, 4 runs (4 atoms, 48 k-points, 2 steps): 21 to 50 s each on 16 vCPUs (Intel Xeon), summing to 2.2 min.", "r²SCAN single point for the elastic constants, 8 runs (4 atoms): from 3 s (48 k-points) to 13 s (196 k-points) on 4 vCPUs (Intel Xeon), summing to 53 s.", "Together these used 52 vCPU-minutes."]}}